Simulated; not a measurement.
{"film": "amorphous In–Ga–Zn oxide (In:Ga:Zn = 2:1:1)", "defect": "an oxygen vacancy", "method": "Plane-wave PAW DFT in VASP 6.6.1, with the potentials In_d, Ga_d_GW, Zn, O and H, at 450 eV, in a periodic amorphous cell of about 72 metal atoms, made self-consistent at the one k-point (¼, ¼, ¼). Each run begins with a rough one in PBEsol, which in a charged cell gives a BRMIX warning, as it starts from neutral atoms. Every run is a single point at a structure that r²SCAN relaxed in our DFT code, in a cell that a learned potential had quenched. A defect's structure is a minimum from a search about one site. It needn't be the lowest there, nor its charge the stable one. The cell has one defect for about 100 O, and a uniform background cancels any charge. Its O are matched to the perfect film's by the least movement, which also names any vacant site, and a distance from the defect is from the nearest of that site and its H. r²SCAN and LAK are meta-GGAs, and HSE06 is a screened hybrid. A shift is a core electron's binding energy, as XPS sees it, less its element's mean in the perfect cell. An initial-state shift has no hole, and is that of the depth of r²SCAN's 1s level, for the metals too. A shift with the hole comes from the cost in total energy of taking an electron from one atom's O 1s, In 3d, Ga 2p or Zn 2p shell and out of the cell, while the valence electrons relax, without spin, and the atoms and the other core electrons are held. That cost less the 1s level's depth is set against its mean over eight O, or two atoms of that metal, drawn at random from the perfect cell, and the difference is added to the initial-state shift. A defect's cell is aligned with the perfect one on the levels of the half of the atoms that lie furthest from the defect. The atoms described are any hydroxyl's O, the nearest metal to any H on metal and, where electrons are trapped, the nearby metal or pair of metals whose spheres gain most s electrons in r²SCAN. Beside an H, those must also match the metals that hold the electrons in our DFT code. If that leaves no O or no metal, the most changed one is added, which is that within 4 Å whose 1s level the defect moves most, up or down. In, Ga and Zn count as bonded to O within 2.65, 2.35 and 2.5 Å, and to H within 2.45, 2.2 and 2.25, and H to O within 1.3.", "film's_making": "The film is modelled by 8 cubic, periodic and stoichiometric cells of 171 atoms, with no surface and no hydrogen of their own. A learned potential cooled each from a melt, at 10 K/ps from 1,900 to 700 K, at no pressure. r²SCAN relaxed the cells to zero pressure, though a cube keeps a shear stress of about 1 GPa, and aged them: it put a vacancy (neutral, and +2) or a proton at each O, or a hydride beside each metal atom, relaxed, undid that and relaxed again, and kept any form that was over 0.04 eV lower with no O–O or metal–metal bond. A wider search can still find lower ones. A sputtered or ALD film isn't made so, and its structure may differ.", "known_errors": "An initial-state shift can have the wrong sign beside a defect: in our first 450 or so defects, r²SCAN's hole added 0.4 to 1.0 eV at a hydroxyl, and took 0.3 to 1.0 eV from a metal with trapped electrons, 0.2 ± 0.1 from a hydride's metal and 0.1 ± 0.2 from an O beside a vacancy. Beside a charged defect that was alone, with no free carriers, the shifts would be roughly 0.2 eV higher for each positive charge and lower for each negative one, which can be 100% of them, and that isn't added. The few drawn atoms leave the zero of the shifts with a hole unsure by about 0.04 eV, or 8% of a shift of 0.5 eV. In five defects' cells, a cutoff of 600 eV or four k-points moved r²SCAN's shifts by at most 0.01 eV, or 2% of their mean size. Between gases, such shifts were within about 5% of those of PySCF with all electrons, though each metal had only two or three gases. No larger cell was tried, and no second code has repeated a film.", "lab_check": "Against hydroxyls' measured O 1s shifts in eight crystalline hydroxides and oxyhydroxides, r²SCAN's were 14% (0.16 eV) off on average, mostly too small, which passes our bar of 25%. LAK's and HSE06's were 12% off. In amorphous InGaZnO₄, ZnGa₂O₄ and ZnAl₂O₄, seven separations of O 1s from a metal's line, less the same in that metal's own oxide, were 92% (0.23 eV) off in r²SCAN, which misses that bar, though the sources themselves scatter by 0.1 to 0.3 eV. The shifts of metal–metal bonds in GaSe and InSe had the right sign and were 33% too small, but are too few for a test. No shift at a vacancy or a hydride was checked.", "series": "XPS shifts: oxygen vacancies in amorphous In–Ga–Zn oxide (In:Ga:Zn = 2:1:1)", "cell": {"name": "cell 5, site 77", "atoms_with_no_defect": "In36 Ga18 Zn18 O99", "side_Å": 13.19, "film's_density_g/cm³": 6.1}, "charge": "0", "metals_about_the_vacant_site_in_the_perfect_film": "In2Zn2", "atoms_within_4_Å_of_the_defect_or_described_below,_by_their_numbers_in_this_cell,_xyz_in_Å": "the vacant site: 0.00 0.00 0.00; Zn 68: 0.71 -1.18 0.80; In 13: -1.82 -0.46 -0.39; In 24: -0.10 1.41 1.69; Zn 60: 0.47 0.79 -2.25; O 93: -1.42 0.66 -2.19; O 151: 1.66 0.22 2.28; O 143: -1.14 2.59 0.22; O 124: 1.55 -2.49 -0.26; O 119: 1.47 2.23 -1.64; O 158: -1.64 0.29 2.70; O 96: 0.09 -2.05 2.53; O 130: -2.34 -2.32 0.52; O 74: 1.58 2.88 1.01; O 111: 1.68 -0.46 -3.00; O 83: -3.34 1.00 0.10; O 84: 3.47 -0.28 -0.28; In 25: 3.05 1.73 -0.15; Zn 57: -1.91 -1.79 2.42; In 10: -2.64 2.41 -1.40; In 3: 0.34 3.83 -0.71; In 5: 3.01 -1.90 -1.68; Ga 48: 1.14 -0.96 3.66", "atoms": [{"line": "O 1s of atom 93", "is": "the most changed O within 4 Å", "neighbours_(and_how_many_O_each_metal_has)": "Zn at 1.89 Å (3 O), Zn at 1.99 Å (4 O), In at 2.16 Å (4 O), In at 2.28 Å (6 O)", "from_the_defect_Å": 2.69, "in_the_perfect_film": "Zn at 1.95 Å (4 O), Zn at 1.97 Å (4 O), In at 2.13 Å (6 O), In at 2.21 Å (6 O)", "moved_from_there_Å": 0.09, "initial-state_shift_in_r²SCAN_eV": 0.76, "of_which_the_change_from_the_perfect_film_eV": 0.48, "shift_with_the_hole_eV": {"r²SCAN": 0.48, "LAK": 0.46, "HSE06": 0.45}}, {"line": "In 3d of atom 13", "is": "a metal with a share of the trapped electrons", "neighbours": "O at 2.13, 2.16, 2.17 and 2.39 Å; nearest metal Zn at 2.88 Å", "from_the_defect_Å": 1.91, "in_the_perfect_film": "O at 2.10, 2.13, 2.17, 2.22, 2.27 and 2.37 Å; nearest metal Zn at 2.99 Å", "moved_from_there_Å": 0.38, "s_electrons_gained_in_r²SCAN": 0.11, "initial-state_shift_in_r²SCAN_eV": 0.71, "of_which_the_change_from_the_perfect_film_eV": 0.67, "shift_with_the_hole_eV": {"r²SCAN": 0.06, "LAK": 0.07, "HSE06": 0.04}}, {"line": "Zn 2p of atom 68", "is": "a metal with a share of the trapped electrons", "neighbours": "O at 1.88, 2.04 and 2.25 Å; nearest metal In at 2.86 Å", "from_the_defect_Å": 1.59, "in_the_perfect_film": "O at 1.88, 1.99, 2.06, 2.23 and 2.27 Å; nearest metal Ga at 2.85 Å", "moved_from_there_Å": 0.67, "s_electrons_gained_in_r²SCAN": 0.07, "initial-state_shift_in_r²SCAN_eV": 1.15, "of_which_the_change_from_the_perfect_film_eV": 1.25, "shift_with_the_hole_eV": {"r²SCAN": 0.48, "LAK": 0.46, "HSE06": 0.46}}], "other_atoms_within_4_Å": {"columns": "the atom (and its neighbours), its distance from the defect in Å, its initial-state shift in r²SCAN, and the change in that from the perfect film, in eV", "rows": ["In 24 (5 O, was 6 O) 2.20 0.66 0.59", "Zn 60 (3 O, was 4 O) 2.43 1.20 1.01", "O 151 (InGaZn2) 2.83 0.61 0.18", "O 143 (In4) 2.84 0.24 0.26", "O 124 (InGaZn) 2.94 -0.14 0.24", "O 119 (In3Zn) 3.13 0.45 0.34", "O 158 (In2Zn2) 3.18 0.37 0.15", "O 96 (InGaZn2) 3.26 0.10 0.28", "O 130 (In2Zn2) 3.34 0.21 0.12", "O 74 (In3Ga) 3.44 0.58 0.16", "O 111 (In2GaZn) 3.47 0.62 0.23", "O 83 (In3) 3.49 -0.20 0.24", "O 84 (In2Zn, was In2Zn2) 3.50 -0.43 -0.32", "In 25 (5 O) 3.51 0.31 -0.03", "Zn 57 (5 O, was 4 O) 3.57 0.09 0.21", "In 10 (6 O) 3.84 0.12 0.24", "In 3 (6 O) 3.91 0.20 0.07", "In 5 (6 O) 3.93 -0.43 -0.01", "Ga 48 (4 O) 3.95 0.09 0.15"]}, "initial-state_shifts_in_r²SCAN_of_the_cell's_98_O": {"mean_change_from_the_perfect_film_of_the_12_within_4_Å_eV": 0.2, "greatest_eV": {"here": 0.84, "at_the_same_sites_in_the_perfect_film": 0.77}, "number_over_+0.8_eV": {"here": 1, "at_the_same_sites_in_the_perfect_film": 0}}, "mean_seconds_for_one_hole_on_16_vCPUs,_with_the_last_two_starting_from_r²SCAN's_orbitals": {"the start in PBEsol": 271, "r²SCAN": 433, "LAK": 519, "HSE06": 2660}, "run_times": ["r²SCAN ground state, with core levels and field gradients, in VASP, 2 runs (170 to 171 atoms): 663 to 950 s each on 16 vCPUs (AMD EPYC, Intel Xeon).", "single points with a core hole in r²SCAN, then LAK, then HSE06, in VASP, 3 runs (170 atoms): 3,424 to 4,382 s each on 16 vCPUs (AMD EPYC, Intel Xeon).", "LAK ground state, with core levels and field gradients, in VASP (170 atoms): 805 s on 16 vCPUs (Intel Xeon).", "HSE06 ground state, with core levels and field gradients, in VASP (170 atoms): 3,027 s on 16 vCPUs (Intel Xeon)."]}